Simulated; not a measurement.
{"formula": "La2InGa4Al3", "space_group": "P-4m2", "property": "plasma frequency and Fermi velocity", "method": {"name": "r²SCAN", "program": "The DFT code and BoltzTraP2 26.3.1", "known_error": "In our tests on 28 metals, its plasma frequencies missed the measured ones by 13% in the median and were mostly too high, most of all in the magnets Fe and FeSn, at 1.7 and 2.6 times the measured."}, "notes": ["BoltzTraP2 interpolated the bands from 605 irreducible k-points. The sums over the Fermi surface are at 300 K, without spin–orbit coupling. The plasma frequency is Drude's, unscreened. All electrons are taken to have one mean free path λ, which isn't calculated. Correlations that make electrons heavier are left out."], "structure": {"cell": {"a": 4.526, "c": 10.493}, "sites": [["La", "2g", 0, 0.5, 0.2631], ["In", "1a", 0, 0, 0], ["Ga", "1c", 0.5, 0.5, 0.5], ["Ga", "1d", 0, 0, 0.5], ["Ga", "2g", 0, 0.5, 0.8576], ["Al", "1b", 0.5, 0.5, 0], ["Al", "2g", 0, 0.5, 0.6199]], "relaxed_in": "r²SCAN", "starting_structure": "a calculated one from the Alexandria database"}, "values": {"plasma_frequency_eV": 4.06, "rms_fermi_velocity_1e5_m_per_s": 6.05, "resistivity_times_mean_free_path_1e-16_ohm_m2": 20.2, "lowest_plasma_frequency_eV": 2.83, "highest_plasma_frequency_eV": 4.56, "resistivity_times_mean_free_path_along_best_axis_1e-16_ohm_m2": 16.7, "resistivity_times_mean_free_path_along_worst_axis_1e-16_ohm_m2": 34.5}, "ground_state": {"method": "r²SCAN", "program": "dft", "energy_above_hull_meV_per_atom": 64, "magnetic_order": "none"}, "notes_on_the_results": {"notes": ["The plasma frequency is 4.56 eV in the ab plane and 2.83 along c, with a root mean square of 4.06. On their own k-mesh, these sums have 0.37 states per eV and atom at the Fermi level.", "The resistivity times λ is 16.7 × 10⁻¹⁶ Ω m² in the ab plane and 34.5 along c, with a harmonic mean of 20.2."]}, "run_times": {"this_property": ["r²SCAN single point with band energies (10 atoms, 196 k-points, bands at 50 k-points): 14 s on 4 vCPUs (AMD EPYC).", "r²SCAN single point with band energies, 6 runs (10 atoms, 196 k-points): from 9 s (bands at 105 k-points) to 21 s (bands at 605 k-points) on 16 vCPUs (AMD EPYC), summing to 92 s.", "BoltzTraP2, band interpolation and Boltzmann transport, 4 runs (10 atoms, 7 bands): from 5 s (50 irreducible k-points) to 9 s (605 irreducible k-points) on 4 vCPUs, summing to 27 s.", "Together these used 27 vCPU-minutes."]}}